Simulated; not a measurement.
{"formula": "CrZrSe4", "space_group": "P2/m", "property": "magnetic ground state among collinear orders", "method": {"name": "r²SCAN+rVV10", "program": "dft", "known_error": "On metals of V to Ni other than oxides and halides in our tests, it told rightly whether a magnet has a net moment or is an antiferromagnet in 82 of 96, made strong magnets' net moments 14% too large on average, and gave moments to 13 of 22 that have no magnetic order. Its competing phases and elements may have used any of our builds. Put on one zero, their energies agreed within 0.13 meV per atom in nine of ten, but about one magnetic run in fifty ended in another state."}, "notes": ["The moments are spins alone, and a site's is that within a sphere whose radius is about 0.4 of its atom's shortest bond.", "A label such as Se1 counts that element's sites, in the structure's order.", "The polarisation is averaged over about 0.1 eV.", "Moments that are too large can reverse the polarisation's sign, as they do in iron.", "In our tests, without rVV10, r²SCAN made most magnetic metals' net moments too large, a few by over half. A weak moment can be several times too large, and even a large one may not be real.", "Without a U, r²SCAN+rVV10 can turn an insulating sulfide or selenide with moments into a metal, as r²SCAN did GaV₄S₈ in our tests, though most such metals had no gap in HSE06 either."], "caution": "Some of these results are doubtful; see the notes after them.", "structure": {"cell": {"a": 6.226, "b": 3.681, "c": 5.964, "beta": 89.8}, "sites": [["Cr", "1a", 0, 0, 0], ["Zr", "1e", 0.5, 0.5, 0], ["Se", "2m", 0.3225, 0, 0.7352], ["Se", "2n", 0.1458, 0.5, 0.2483]], "relaxed_in": "r²SCAN+rVV10", "starting_structure": "a calculated one from the Alexandria database"}, "values": {"magnetic_order": "ferromagnetic", "kind_of_order_is_decided_in_this_method": true, "net_moment_μB_per_formula_unit": 2.35, "magnetisation_T": 0.2, "site_moments_μB": {"Cr": 2.73, "Se1": -0.09, "Se2": -0.15}, "spin_polarisation_at_fermi_level_percent": 50, "list_of_orders": [{"order": "parallel spins", "energy_meV_per_magnetic_atom": 0}, {"order": "spins opposed in none of the Cr–Cr pairs at 3.68 Å, half at 5.98 Å and none at 6.22 Å", "energy_meV_per_magnetic_atom": 5.5}, {"order": "spins opposed in none of the Cr–Cr pairs at 3.68 Å, all at 5.98 Å and none at 6.22 Å", "energy_meV_per_magnetic_atom": 21}, {"order": "spins opposed in none of the Cr–Cr pairs at 3.68 Å, none at 5.98 Å and all at 6.22 Å", "energy_meV_per_magnetic_atom": 42}, {"order": "spins opposed in all of the Cr–Cr pairs at 3.68 Å, all at 5.98 Å and none at 6.22 Å", "energy_meV_per_magnetic_atom": 72}]}, "ground_state": {"method": "r²SCAN+rVV10", "program": "dft", "energy_above_hull_meV_per_atom": 88}, "notes_on_the_results": {"notes": ["By their coarse meshes of k-points, the list's energies can be several meV off.", "This is the lowest state found from 15 collinear starts. The list's distances and energies, per Cr, are from rougher runs with fewer k-points, on the structure relaxed from parallel spins. With the two compared states relaxed and with the full k-points, the best other state lies 6.1 meV per Cr higher. The best other state turns over less often than the simplest orders do, as with two layers up and two down, or unevenly, as with one spin in four. Against parallel spins, the lowest of the simplest lies at +21 meV per Cr with the full k-points. The list leaves out further states, from +44 up."]}}